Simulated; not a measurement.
{"formula": "Tl3VS4", "space_group": "I-43m", "property": "Seebeck coefficient against doping and temperature", "of": {"carriers": "holes"}, "method": {"name": "Boltzmann equation at a constant relaxation time, on HSE06's bands with spin–orbit coupling, as our own script fitted them to its levels and r²SCAN's", "program": "The DFT code and BoltzTraP2 26.3.1", "known_error": "In our only tests with gaps over 1 eV in r²SCAN, on three oxides and TiCoSb, whose gaps reach 2.2 eV, it fell short of all 14 measured coefficients, typically by a third."}, "notes": ["BoltzTraP2 interpolated the bands from 82 k-points that symmetry leaves distinct, and misses further points near the edges by about 2 meV.", "Each mass is that of one parabolic band with as many holes and the same conductivity or Seebeck coefficient.", "While one sign of carrier conducts, the coefficient depends on how the relaxation time changes with energy, and not on its length. The second set of values has scattering in proportion to the density of states, which in doped crystals missed measurements by more, nearly always falling short, and sometimes had the wrong sign.", "Doping only moves the Fermi level in the static crystal's bands, which is crude at 10²¹ per cm³. Phonon drag and polarons are left out, and whether the crystal can be so doped or so heated isn't calculated.", "The remaining notes are on the crystal's structure and ground state.", "The gap in r²SCAN+rVV10 is typically 20 to 30% too narrow, by our tests."], "caution": "Some of these results are doubtful; see the notes after them.", "structure": {"cell": {"a": 7.503}, "sites": [["Tl", "6b", 0, 0.5, 0.5], ["V", "2a", 0, 0, 0], ["S", "8c", 0.1657, 0.1657, 0.1657]], "relaxed_in": "r²SCAN+rVV10", "starting_structure": "a measured one from the Crystallography Open Database"}, "values": {"net_doping_per_cm3": [1e+18, 1e+19, 1e+20, 1e+21], "seebeck_coefficient_microvolt_per_K": {"300 K": [740, 542, 345, 160], "600 K": [812, 614, 416, 220], "900 K": [847, 649, 451, 253]}, "seebeck_coefficient_with_scattering_by_density_of_states_microvolt_per_K": {"300 K": [675, 477, 282, 118], "600 K": [778, 579, 382, 194], "900 K": [832, 634, 436, 243]}, "conductivity_over_relaxation_time_1e18_per_ohm_m_s": {"300 K": [0.015, 0.15, 1.5, 13], "600 K": [0.011, 0.11, 1.1, 11], "900 K": [0.0093, 0.093, 0.93, 8.9]}, "fermi_level_below_the_valence_band_top_eV": {"300 K": [-0.16, -0.1, -0.04, 0.03], "600 K": [-0.38, -0.26, -0.14, -0.01], "900 K": [-0.61, -0.44, -0.26, -0.07]}, "conductivity_mass_in_electron_masses": {"300 K": [1.9, 1.9, 1.9, 2.1], "600 K": [2.5, 2.5, 2.5, 2.7], "900 K": [3.0, 3.0, 3.0, 3.2]}, "seebeck_mass_in_electron_masses": {"300 K": [6.7, 6.7, 6.8, 6.7], "600 K": [5.9, 5.9, 5.9, 5.7], "900 K": [5.2, 5.2, 5.2, 5.0]}, "highest_power_factor_over_relaxation_time_1e10_W_per_m_K2_s": {"300 K": 34, "600 K": 51, "900 K": 57}, "doping_at_that_power_factor_per_cm3": {"300 K": 9e+20, "600 K": 1e+21, "900 K": 1e+21}, "seebeck_coefficient_at_that_power_factor_microvolt_per_K": {"300 K": 166, "600 K": 220, "900 K": 253}, "gap_of_these_bands_eV": 2.59}, "ground_state": {"method": "r²SCAN+rVV10", "program": "dft", "energy_above_hull_meV_per_atom": 0, "magnetic_order": "none"}, "notes_on_the_results": {"notes": ["The bands are r²SCAN's, corrected by a fit to HSE06's own levels at 59 k-points. Near the edges the fit misses a point that is left out of it by about 8 meV, on average.", "The bands have a gap of 2.59 eV, against a gap of 2.10 eV in r²SCAN with spin–orbit coupling.", "Within 0.3 eV of their top, the valence bands have maxima at N (6 valleys) and at H (one valley, shared by 2 bands, 0.25 eV lower). Valleys with a barrier of under 15 meV between them count as one.", "The highest power factor is sought among the dopings of 10¹⁷ to 10²¹ per cm³ that give the coefficient the carriers' own sign, and leave the Fermi level within 0.5 eV of the gap. At 600 and 900 K it is still rising at one of those limits."]}, "run_times": {"this_property": ["r²SCAN single point, 2 runs (8 atoms): 3 s (4×4×4 k-mesh) and 6 s (6×6×6 k-mesh) on 4 vCPUs (AMD EPYC).", "r²SCAN single point with band energies, 2 runs (8 atoms, 4×4×4 k-mesh): 5 s (bands at 16 k-points) and 6 s (bands at 32 k-points) on 4 vCPUs (AMD EPYC).", "r²SCAN+SOC single point with band energies, 5 runs (8 atoms, 4×4×4 k-mesh): from 13 s (bands at 4 k-points) to 22 s (bands at 16 k-points) on 4 vCPUs (AMD EPYC), summing to 91 s.", "r²SCAN+SOC single point with band energies (8 atoms, 4×4×4 k-mesh, bands at 80 k-points): 21 s on 16 vCPUs (AMD EPYC).", "Gaussian-process model of a hybrid's correction to the bands, 4 runs: 2 to 4 s each on 4 vCPUs (AMD EPYC), summing to 10 s.", "HSE06+SOC single point with band energies, 3 runs (8 atoms, 3×3×3 k-mesh, light settings): from 94 s (bands at 17 k-points) to 1.9 min (bands at 21 k-points) on 16 vCPUs (AMD EPYC), summing to 5.2 min.", "BoltzTraP2, band interpolation and Boltzmann transport (8 atoms, 22 bands, 82 irreducible k-points): 10 s on 4 vCPUs (AMD EPYC).", "BoltzTraP2, band interpolation and search for valleys (8 atoms, 22 bands, 82 irreducible k-points): 3 s on 4 vCPUs (AMD EPYC).", "Together these used 97 vCPU-minutes."]}}